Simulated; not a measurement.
{"formula": "Mn2FeGe3", "space_group": "Cmmm", "property": "surface energy and work function", "of": {"face": "(0 1 0)", "termination": "half a plane of FeGe, with Ge at 1.43 Å beneath it as cut"}, "method": {"name": "r²SCAN on a slab", "program": "dft", "known_error": "In our r²SCAN tests on four faces of Fe and Ni, work functions were 0.25 to 1.0 eV too low, and Fe's mean surface energy matched measurement; other magnets' are untested."}, "notes": ["The slab was started in the crystal's magnetic order, and no other was tried at the face.", "The surface stress is rough: in our test on one face of a metal, it went from 0.8 to 1.9 N/m with the mesh and the thickness.", "The moments are sizes, for each element's outermost atoms, however deep those lie. Each is within a sphere whose radius is about 0.4 of its atom's shortest bond, so a change in that bond at the face changes the value by that alone.", "The cut leaves half of one plane on each side, and a face that ends in a whole plane can have very different values.", "The cut breaks 9.7 Fe–Ge (2.49 Å), 9.7 Mn–Fe (2.50 Å), 9.7 Mn–Ge (2.50 Å) and 4.8 Ge–Ge (2.85 Å) bonds per nm², for the two new faces together.", "The slab is bare and stoichiometric. A learned potential (PET-OMat) chose its cut and starting positions, from which r²SCAN relaxed it. A reconstruction may have been missed, and no other thickness was tried.", "The remaining notes are on the crystal's structure and ground state.", "r²SCAN puts the magnetic metals Cr, Fe and Co too low in energy beside many of their compounds, so one that has been made can seem unstable, most of all where that element is among its competing phases.", "r²SCAN can give a metal moments that are too large, or that the real one lacks, and can choose the wrong order."], "values": {"surface_energy_J_per_m2": 1.43, "work_function_eV": 4.56, "tensile_surface_stress_averaged_over_directions_N_per_m": 0.4, "outer_atoms_move_out_from_slab_middle_A": {"Fe": -0.02, "Ge": 0.08}, "moment_within_spheres_of_topmost_atoms_μB": {"Fe": 2.5, "Mn": {"least": 2.63, "greatest": 3.23}}, "their_moment_within_spheres_in_the_crystal_μB": {"Fe": 1.88, "Mn": 2.44}}, "structure": {"cell": {"a": 5.057, "b": 8.614, "c": 4.094}, "sites": [["Mn", "4e", 0.25, 0.25, 0], ["Fe", "2a", 0, 0, 0], ["Ge", "2b", 0.5, 0, 0], ["Ge", "4j", 0, 0.1654, 0.5]], "relaxed_in": "r²SCAN", "starting_structure": "a calculated one from the Open Quantum Materials Database", "slab": {"atoms": 36, "thickness_A": 12.9, "surface_cell": {"a": 5.06, "b": 8.19, "gamma": 90.0}}}, "ground_state": {"method": "r²SCAN", "program": "dft", "energy_above_hull_meV_per_atom": 54, "magnetic_order": "ferromagnetic"}, "notes_on_the_results": {"notes": ["Another cut of this face gives 1.43 J/m², as the mean of its two sides."]}, "run_times": {"this_property": ["The learned potential PET-OMat, first guess at the structure, which DFT may not use (6 atoms): 10 s on 4 vCPUs (AMD EPYC).", "The learned potential PET-OMat, screening and relaxations of candidate slabs, 3 runs (at most 96 atoms): from 36 s (1 face) to 2.6 min (12 faces) on 16 vCPUs (AMD EPYC), summing to 3.8 min.", "r²SCAN relaxation in a fixed cell (18 atoms, 64 k-points, spin-polarised, cell with vacuum, 5 steps): 1.9 min on 4 vCPUs (Intel Xeon 6975P-C).", "r²SCAN relaxation in a fixed cell, 3 runs (spin-polarised, cell with vacuum, 5 steps): from 46 s (18 atoms, 72 k-points) to 2.0 min (36 atoms, 40 k-points) on 16 vCPUs, summing to 4.4 min.", "r²SCAN single point, 5 runs (spin-polarised): from 82 s (6 atoms, 1,936 k-points) to 9.4 min (18 atoms, 154 k-points, cell with vacuum) on 4 vCPUs, summing to 21 min.", "r²SCAN single point, 2 runs (36 atoms, 77 k-points, spin-polarised, cell with vacuum): 1.7 to 1.9 min each on 16 vCPUs (AMD EPYC).", "r²SCAN single point, 2 runs (12 atoms, spin-polarised): 4 s (1,232 k-points) and 5 s (1,155 k-points) on one H100 GPU.", "r²SCAN relaxation in a fixed cell, 2 runs (spin-polarised, cell with vacuum, 5 steps): 61 s (18 atoms, 72 k-points) and 2.1 min (36 atoms, 40 k-points) on 16 vCPUs (Intel Xeon).", "r²SCAN single point, 3 runs (spin-polarised): from 38 s (18 atoms, 154 k-points, cell with vacuum) to 2.1 min (36 atoms, 77 k-points, cell with vacuum) on 16 vCPUs, summing to 3.5 min.", "Together these used 6.5 vCPU-hours and 9 s of an H100.", "These runs were for 6 cuts of its faces together."]}}